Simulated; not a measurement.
{"formula": "Mg2NiTa2O8", "space_group": "C2/c", "property": "surface energy and band edges", "of": {"face": "(0 0 1)", "termination": "half a plane of O, with O at 0.20 Å, half a plane of O at 0.87 Å and O at 1.03 Å beneath it as cut"}, "method": {"name": "r²SCAN+U (U = 2.4 eV on Ni) on a slab, with HSE06 for the band edges that are marked so", "program": "dft", "known_error": "Magnets with a gap are untested, and on ten faces of other crystals ionisation energies were on average 0.8 eV too low in r²SCAN and 0.4 eV off in HSE06, and up to 1.7 and 1.1 too low. No slab in those tests had a U."}, "notes": ["The slab was started in the crystal's magnetic order, and no other was tried at the face.", "The band edges are the crystal's own, and leave out the face's states in the gap.", "The moments are sizes, for each element's outermost atoms, however deep those lie. Each is within a sphere whose radius is about 0.4 of its atom's shortest bond, so a change in that bond at the face changes the value by that alone.", "The cut isn't flat, but goes round some atoms.", "With a U, the d or f electrons at a face may have several states, and no other was sought.", "The slab is bare and stoichiometric. A learned potential (PET-OMat) chose its cut and starting positions, from which r²SCAN+U relaxed it, with its middle held. A reconstruction may have been missed.", "The values leave out spin–orbit coupling.", "The remaining notes are on the crystal's structure and ground state.", "In our tests on oxides of divalent Mn or Ni, the gap in r²SCAN with a U was mostly too narrow, by up to 1.8 eV.", "r²SCAN+U can choose the wrong magnetic order, or give one to a crystal that really has none."], "caution": "Some of these results are doubtful; see the notes after them.", "values": {"surface_energy_J_per_m2": 1.35, "ionisation_energy_eV": 7.18, "electron_affinity_eV": 3.35, "ionisation_energy_hse06_eV": 7.87, "electron_affinity_hse06_eV": 2.95, "gap_at_face_eV": 3.23, "empty_surface_states_below_conduction_bottom_eV": 0.6, "tensile_surface_stress_averaged_over_directions_N_per_m": 2.5, "outer_atoms_move_out_from_slab_middle_A": {"O": -0.61}, "moment_within_spheres_of_topmost_atoms_μB": {"Ni": 1.67}, "their_moment_within_spheres_in_the_crystal_μB": {"Ni": 1.72}}, "structure": {"cell": {"a": 18.773, "b": 5.912, "c": 5.131, "beta": 89.84}, "sites": [["Mg", "8f", 0.228, 0.1425, 0.2459], ["Ni", "4e", 0, 0.1424, 0.25], ["Ta", "8f", 0.1144, 0.3335, 0.7451], ["O", "8f", 0.0582, 0.1216, 0.5859], ["O", "8f", 0.0694, 0.3875, 0.0832], ["O", "8f", 0.1858, 0.3974, 0.4563], ["O", "8f", 0.1906, 0.1453, 0.8827]], "relaxed_in": "r²SCAN+U (U = 2.4 eV on Ni)", "starting_structure": "a calculated one from the Materials Project", "slab": {"atoms": 78, "thickness_A": 15.4, "surface_cell": {"a": 5.91, "b": 9.84, "gamma": 107.5}}}, "ground_state": {"method": "r²SCAN+U", "program": "dft", "energy_above_hull_meV_per_atom": 28, "magnetic_order": "ferromagnetic", "kind_of_order_is_decided_in_this_method": false}, "notes_on_the_results": {"notes": ["Relaxing forms new Mg–O bonds of 1.96 Å in place of severed ones.", "It moves O atoms by up to 2.2 Å, so the values are of a face that has rearranged, and may no longer end as it was cut.", "The cut breaks 10.8 Mg–O (1.99 to 2.40 Å), 7.2 Ni–O (2.05 to 2.13 Å) and 7.2 Ta–O (2.03 to 2.35 Å) bonds per nm², for the two new faces together.", "Another cut of this face gives 1.35 J/m².", "The remaining notes are on the crystal's structure and ground state.", "The magnetic order is undecided, since the lowest states are too close to rank with confidence."]}, "run_times": {"this_property": ["The learned potential PET-OMat, first guess at the structure, which DFT may not use (26 atoms): 11 s on 4 vCPUs (AMD EPYC).", "The learned potential PET-OMat, screening and relaxations of candidate slabs, 4 runs: from 1.9 min (at most 96 atoms, 1 face) to 7.9 min (at most 200 atoms, 6 faces) on 16 vCPUs (AMD EPYC), summing to 17 min.", "r²SCAN+U relaxation in a fixed cell, 3 runs (52 atoms, spin-polarised, cell with vacuum): from 39 s (12 k-points, 5 steps) to 55 s (12 k-points, 6 steps) on 16 vCPUs, summing to 2.4 min.", "r²SCAN+U single point, 4 runs (spin-polarised): from 11 s (26 atoms, 48 k-points) to 35 s (52 atoms, 12 k-points, cell with vacuum) on 16 vCPUs (AMD EPYC), summing to 1.8 min.", "r²SCAN+U single point (26 atoms, 60 k-points, spin-polarised): 40 s on 4 vCPUs (Intel Xeon 6975P-C).", "r²SCAN+U relaxation in a fixed cell, 7 runs (spin-polarised, cell with vacuum): from 56 s (52 atoms, 8 k-points, 7 steps) to 2.8 min (78 atoms, 8 k-points, 6 steps) on 16 vCPUs (Intel Xeon), summing to 12 min.", "r²SCAN+U single point, 13 runs (spin-polarised): from 28 s (52 atoms, 9 k-points, cell with vacuum) to 2.5 min (78 atoms, 12 k-points, cell with vacuum) on 16 vCPUs (Intel Xeon), summing to 17 min.", "r²SCAN+U single point with band energies, 5 runs (78 atoms, spin-polarised, cell with vacuum): from 2.9 min (12 k-points, bands at 22 k-points) to 4.5 min (16 k-points, bands at 38 k-points) on 16 vCPUs (Intel Xeon), summing to 19 min.", "r²SCAN+U single point with band energies, 2 runs (26 atoms, bands at 1 k-point, spin-polarised): 27 s (24 k-points) and 29 s (25 k-points) on 4 vCPUs (Intel Xeon).", "HSE06 single point with band energies (26 atoms, 25 k-points, bands at 3 k-points, spin-polarised): 66 s on 16 vCPUs (Intel Xeon).", "HSE06 single point, 5 runs (52 atoms, spin-polarised, cell with vacuum): from 4.5 min (9 k-points) to 9.8 min (6 k-points) on 16 vCPUs (Intel Xeon), summing to 32 min.", "Together these used 27 vCPU-hours.", "These runs were for 5 cuts of its faces together."]}}